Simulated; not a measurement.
{"formula": "CsMoBr6", "space_group": "C2/c", "property": "refractive index and optical absorption", "method": {"name": "r²SCAN+U+rVV10 by independent particles, moved to HSE06's gap, without excitons, local fields, phonons or spin–orbit coupling", "program": "dft", "known_error": "We have no test on magnets, and in our tests on 54 other crystals with direct gaps over 1.2 eV, it missed the refractive index measured below the gap by 3% on average."}, "notes": ["The onsets share the error of HSE06's gap. In our one test on a magnet of a 4d or 5d metal HSE06's gap was about 2 eV wider than the measured one, and in 44 magnetic insulators of 3d metals it missed by 0.7 eV on average.", "Coordinates of k are in the reciprocal axes of the conventional cell.", "The remaining notes are on the crystal's structure and ground state.", "r²SCAN+U+rVV10 can choose the wrong magnetic order, or give one to a crystal that really has none."], "caution": "Some of these results are doubtful; see the notes after them.", "structure": {"cell": {"a": 12.406, "b": 6.51, "c": 12.789, "beta": 101.36}, "sites": [["Cs", "4e", 0, 0.0946, 0.25], ["Mo", "4c", 0.25, 0.25, 0], ["Br", "8f", 0.0756, 0.4008, 0.897], ["Br", "8f", 0.1477, 0.0675, 0.536], ["Br", "8f", 0.2124, 0.4155, 0.1674]], "relaxed_in": "r²SCAN+U+rVV10 (U = 2.7 eV on Mo)", "starting_structure": "a calculated one from the Alexandria database"}, "values": {"refractive_index_at_long_wavelengths": 2.74, "electronic_permittivity": 7.5, "refractive_index_at_589_nm": 1.61, "refractive_index_at_589_nm_by_polarisation": {"at 14° from a": 1.2, "along b": 1.4, "at 25° from c": 2.1}, "birefringence_at_long_wavelengths": 0.392, "birefringence_at_589_nm": 0.897, "abbe_number": null, "onset_of_direct_absorption_at_1_per_μm_eV": 1.05, "onset_above_band_gap_eV": 0.13, "onset_of_direct_absorption_at_10_per_μm_eV": 1.26, "direct_absorption_at_589_nm_per_μm": 19, "efficiency_of_an_ideal_solar_cell_0.5_μm_thick_by_direct_absorption_percent": 26.7}, "ground_state": {"method": "r²SCAN+U+rVV10", "program": "dft", "energy_above_hull_meV_per_atom": 88, "magnetic_order": "ferromagnetic", "kind_of_order_is_decided_in_this_method": false}, "notes_on_the_results": {"notes": ["Every transition is moved up by 0.66 eV, which makes the least direct gap 1.01 eV, as in HSE06. The band gap in HSE06 is 0.92 eV, and without phonons nothing is absorbed between the two.", "The transition across r²SCAN+U+rVV10's least direct gap, at the zone-boundary point k = (1, 0, 0), is forbidden or nearly so: its Kane energy 2|p|²/m is under 0.01 eV. The first transition at that point whose mean Kane energy is 1 eV or more lies 3.05 eV higher.", "Some polarisation reaches 1 per μm at 1.03 eV, and at 1.17 eV all of them do, a spread of 0.14 eV. The first polarisation lies along b and the last perpendicular to the ab plane, 90° apart.", "Up to 8 eV, the mean ε₂, smoothed by 0.1 eV, has peaks of 10 at 1.5 eV, 2.7 at 3.1 eV, 3.9 at 4.9 eV and 3.9 at 6.6 eV.", "Light of 589 nm lies above the direct gap, so the index there is the real part of a complex one, which we haven't tested and which can change fast with the wavelength. The mean index rises by 0.1686 from 656 to 486 nm, for an Abbe number of 3.6, which doesn't count, since the crystal absorbs at or near those wavelengths.", "Sunlight (AM1.5G) offers 52.1 mA/cm² above the band gap of 0.92 eV, of which a film 500 nm thick on a mirror, with no reflection at its front, absorbs 46.1 by direct transitions. With only the radiative loss of a perfect absorber with that gap, a film's efficiency would be 26.7%. That is as uncertain as the absorption near the edge.", "The shift exceeds the gap that it corrects, so the strength of the absorption near the edge is uncertain. Where that absorption is strong, the index is uncertain too, even at long wavelengths. In a magnet one shift for all transitions is crude, and those within an ion's own shell, which colour many such crystals, are missing.", "The remaining notes are on the crystal's structure and ground state.", "The magnetic order is undecided, since the lowest states are too close to rank with confidence.", "The gap depends on the order: in r²SCAN+U+rVV10 and on the same k-points, another state, with opposed spins and no net moment, has a gap that is 0.12 eV wider.", "The gap in r²SCAN+U+rVV10 may be too narrow, but a U on Mo or W can also open a gap in a crystal that is really a metal."]}, "run_times": {"this_property": ["HSE06 single point with band energies, 2 runs (16 atoms, 24 k-points, bands at 3 k-points, spin-polarised): 1.7 to 2.0 min each on 32 vCPUs (Intel Xeon).", "PBEsol+U single point, 5 runs (16 atoms, 9 k-points, spin-polarised): 12 to 17 s each on 4 vCPUs (Intel Xeon), summing to 70 s.", "PBEsol+U search for the lowest filling of the orbitals (16 atoms, 9 k-points, spin-polarised, light settings): 3.0 min on 4 vCPUs (Intel Xeon).", "r²SCAN+U+rVV10 single point with independent-particle optics (16 atoms, 72 k-points, 36-point k-mesh for the optics, 164 bands, k·p interpolation between the k-points, spin-polarised): 46 s on 16 vCPUs (Intel Xeon).", "r²SCAN+U+rVV10 single point with independent-particle optics (16 atoms, 72 k-points, 1 k-point for the optics, 32 empty bands, spin-polarised): 1.9 min on 16 vCPUs (Intel Xeon).", "Together these used 3.0 vCPU-hours."]}}